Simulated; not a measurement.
{"step": "SiH3F* → SiH3* + F*", "face": "Ru(0001)", "about": "Part of a network of reactions for the thermal atomic layer deposition of Ru on itself. The slab was cut from the crystal at rev-vdW-DF2's lattice (a = 2.711, c = 4.276 Å), and is 6.4 Å thick, with its lowest 50% of atoms held. In rev-vdW-DF2's tests of this slab with Cl, CO and an adatom, a finer k-mesh than the energies' moved an energy of adsorption by up to 0.01 eV (0.5%), a wider cell (where the site was the same) by 0.01 eV (0.6%), and more held layers by 0.07 eV (3.3%), where the percentages are of those energies' mean size.", "method": "Plane-wave PAW DFT in our DFT code. rev-vdW-DF2 made the structures and vibrations, from starts that learned potentials proposed, and r²SCAN+rVV10, optB88-vdW and RPBE are single points on those structures. optB88-vdW is close kin to rev-vdW-DF2, so their agreement shows little, and RPBE has no dispersion, so it binds large fragments too weakly. A star marks what is adsorbed. Each fragment is alone in its cell on a clean face, where a film that grows is crowded and rough. Energies are electronic, with no zero-point energy unless they say so. The slab is Ru64, with its lowest 32 atoms held, in a cell of 1.02 nm² by 22.5 Å, with a dipole correction. Its k-mesh is 2×2 shifted for structures and 3×3 shifted for energies, which are extrapolated from a Gaussian smearing of 0.2 eV. Each energy had a search for lower electronic states. rev-vdW-DF2's also tested for a magnet, and the other methods have spin only where it found one. Wavenumbers are with the slab held still, so by the reduced mass the stretch of a bond to one of its atoms is too low, by up to about half where that atom is much the lighter. Reactants and products are each at their lowest found, and apart, from runs that aren't among those timed here. For a metal complex that any cycle doses, a whole silane, H2, O2, O3 and N2O, that is only among the forms in which it lands from the gas. Free molecules and solids were relaxed in rev-vdW-DF2 too, in cells and meshes of their own, and each method has one cutoff for them and the slab. Atoms count as bonded within 1.22 times the sum of their covalent radii plus 0.1 Å, and hollows of different stacking aren't told apart.", "search": "The learned potential PET-MAD began 18 scans and 40 guesses with the bonds half made, and refined the lowest, which it also tried at 24 other places. Another learned potential climbed from 32 copies of the lowest tops. DFT tried 3 of the lowest paths, and a lower one may exist. Moves between sites and conformers are taken to be faster than the step. One calculator jumped between all these structures, which is the likely cause of any warning on its trajectory's energy.", "known_errors": ["Against 15 barriers of small molecules on Ru, Rh, Ir and NiAl, derived from measurements (three are those of functionals that match molecular beams, one of them RPBE), the mean absolute error was 0.41 eV (46% of the mean size) in rev-vdW-DF2, 0.50 (55%) in r²SCAN+rVV10, 0.35 (39%) in optB88-vdW and 0.16 (18%) in RPBE. On average rev-vdW-DF2 put the 7 from the gas 0.56 eV (77%) too low, the 5 splittings on the surface 0.29 eV (31%) too low and the 3 recombinations 0.28 eV (22%) too high. In rev-vdW-DF2, 29 differences between them of over 0.2 eV (0.87 on average) were 58% off, and 86% had the right sign. So rev-vdW-DF2 missed our pass mark (0.2 eV and 25%, with differences under 50% off and 85% right in sign). RPBE met it. Trends between faces are barely tested. No measured case had a halogen, a precursor or a large ligand, or was on Mo or a silicide.", "A random 162 steps were searched again on PET-MAD alone, about three times as hard and from another seed. In rev-vdW-DF2 its top was over 0.1 eV lower (about 14% of a typical barrier) in 24, and that much higher in 11. Only 10 of the lower ones were converged saddles that lead to the products, and those were at most 0.5 eV lower.", "As a test of the program alone, VASP made r²SCAN+rVV10 single points on the same structures for 1099 steps of smaller fragments without spin. Its barriers differed from our DFT code's by a mean 0.004 eV (0.6% of their mean size), and by at most 0.03."], "outcome": "On the lowest proposed path DFT couldn't converge this step's saddle, so the barrier is only an estimate, which may be too high or too low. The top is no stationary point: DFT relaxed it with its reacting coordinates held where PET-MAD's path was highest, and with springs on any other bond within the adsorbate that was about to part. ", "in_rev-vdW-DF2": {"apart": {"F*": "F to 3 Ru", "SiH3*": "Si to 3 Ru; H to 1 Ru (×2)"}, "at_the_top": {"bonds_to_the_slab_Å": {"F1–Ru(s)": [2.19, 2.33], "Si2–Ru(s)": [2.38, 2.38, 2.39], "H3–Ru(s)": [1.71], "H4–Ru(s)": [1.7]}, "own_bonds_Å": {"Si2–H3": 1.77, "Si2–H4": 1.77, "Si2–H5": 1.49}, "bader_charge_e": -0.3, "bader_charges_e": {"F1": -0.67, "Si2": 1.71, "H3": -0.37, "H4": -0.37, "H5": -0.6}, "work_function_eV": {"clean": 5.3, "with_it": 5.14}, "d_band_centre_of_the_bonded_atoms_when_clean_eV": -1.46, "largest_move_of_a_slab_atom_Å": 0.15, "wavenumbers_cm-1": "74i 83 193 199 313 336 368 416 537 632 881 909 1669 1686 2178", "structure_Å": "F1 0.00 0.00 1.84; Si2 0.84 2.24 1.78; H3 2.40 1.42 1.76; H4 1.05 3.99 1.76; H5 0.67 2.18 3.25; Ru(s) -0.61 1.40 0.08; Ru(s) 0.84 -0.89 0.02; Ru(s) 2.29 1.44 0.05; Ru(s) 0.87 3.89 0.07"}}, "notes": ["SiH3F* has no energy, as it relaxed to SiHF* + 2 H*."], "doubts": ["Some of these results are doubtful; see the notes after them."], "notes_on_the_results": {"doubts": ["On PET-MAD the molecule broke as it landed in 36 of 40 tries, so it probably also has a faster way to split than this one."]}, "run_times": ["a search for a fragment's poses with the learned potential PET-MAD (69 atoms): 297 s on 16 vCPUs (Intel Xeon).", "a search for a step's saddles with the learned potential PET-MAD (69 atoms): 647 s on 16 vCPUs (Intel Xeon).", "rev-vdW-DF2 search for a saddle and its ends in our DFT code, with the learned potential PET-MAD choosing the steps, 2 runs (69 atoms): 491 to 1,318 s each on 16 vCPUs (AMD EPYC, Intel Xeon).", "rev-vdW-DF2 relaxation of a slab in our DFT code (64 atoms): 29 s on 16 vCPUs (AMD EPYC).", "rev-vdW-DF2 single point on a slab in our DFT code, with a search for lower electronic states, 3 runs (64 to 69 atoms): 16 to 310 s each on 16 vCPUs (AMD EPYC).", "r²SCAN+rVV10 single point on a slab in our DFT code, with a search for lower electronic states, 2 runs (64 to 69 atoms): 130 to 278 s each on 16 vCPUs (AMD EPYC, Intel Xeon).", "optB88-vdW single point on a slab in our DFT code, with a search for lower electronic states, 2 runs (64 to 69 atoms): 32 to 42 s each on 16 vCPUs (AMD EPYC).", "RPBE single point on a slab in our DFT code, with a search for lower electronic states, 2 runs (64 to 69 atoms): 24 to 118 s each on 16 vCPUs (AMD EPYC, Intel Xeon).", "searches for saddles and their ends with a learned potential, and not DFT (69 atoms): 6 s on one shared H100.", "rev-vdW-DF2 force constants of an adsorbate by finite differences in our DFT code (69 atoms): 372 s on 16 vCPUs (AMD EPYC)."]}